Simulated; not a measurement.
{"formula": "LiAc2MnO6", "space_group": "Fm-3m", "property": "magnetocrystalline anisotropy and orbital moments", "method": {"name": "r²SCAN with spin–orbit coupling, by second variation with a local stand-in for r²SCAN's exchange–correlation kernel in the spins' response", "program": "dft", "known_error": "On 20 ferromagnetic metals in our tests, given their measured structures and orders, it had the measured easy direction for 15 and the anisotropy constant within a factor of two for 10, but another order can reverse its sign."}, "notes": ["These values belong to the calculated collinear order, which may well not be the real one, and another order would have others.", "The finest k-mesh has 2,744 points, with 76 empty bands and a smearing of 0.1 eV.", "By its cubic symmetry the crystal has no anisotropy of second order.", "The remaining notes are on the crystal's structure and ground state.", "r²SCAN+U can choose the wrong magnetic order, or give one to a crystal that really has none."], "caution": "The crystal's structure or ground state is in some doubt; see the notes after the results.", "values": {"anisotropy_constant_MJ_per_m3": null}, "structure": {"cell": {"a": 7.811}, "sites": [["Li", "4a", 0, 0, 0], ["Mn", "4b", 0.5, 0.5, 0.5], ["Ac", "8c", 0.25, 0.25, 0.25], ["O", "24e", 0.2591, 0, 0]], "relaxed_in": "r²SCAN+U (U = 1.7 eV on Mn)", "starting_structure": "a calculated one from the Alexandria database"}, "ground_state": {"method": "r²SCAN+U", "program": "dft", "energy_above_hull_meV_per_atom": 48, "magnetic_order": "ferromagnetic", "kind_of_order_is_decided_in_this_method": false}, "notes_on_the_results": {"notes": ["The cell in which it was calculated lacks the crystal's cubic symmetry, so the constant below is only that cell's error, and isn't given as a value.", "None of the figures below is given as a value, since it is an oxide or a halide that comes out as a metal, which is often false and then spoils the anisotropy.", "Spin–orbit coupling is added to the collinear state by second variation. In r²SCAN the spin moments within atomic spheres are Mn 2.19, O −0.08 μB. This calculation leaves out the U, so its moments and gap differ from the ground state's. The net spin moment gives μ₀M = 0.20 T.", "The easiest direction comes out as a. Spins along [0 1 −1] cost 0.045 meV per magnetic atom more, and along [011], the hardest, 0.074. The barrier between the first two is K = 0.061 MJ/m³, to within about 0.060 from the k-points and their smearing.", "Orbital moments within atomic spheres, in second variation, with the spins along a and then along [0 1 −1], and positive where parallel to the atom's spin: Mn 0.014 and 0.013; O 0.008 and 0.008 μB.", "The remaining notes are on the crystal's structure and ground state.", "The crystal's relaxation began in space group C2/m with 10 atoms in the primitive cell, and ended within 0.03 Å of the higher symmetry of space group Fm-3m.", "The magnetic order is undecided, since the states that were compared may fill their orbitals differently.", "The crystal comes out as a metal with its U, which suits insulators: a U favours moments, and an order of charges or orbitals that would open a gap can be missed."]}, "run_times": {"this_property": ["r²SCAN single point with force-theorem magnetic anisotropy, 2 runs (10 atoms, 7×7×7 k-mesh, spin-polarised): 87 s and 3.1 min (14×14×14 k-mesh for the non-self-consistent bands) on 16 vCPUs (Intel Xeon).", "pymatgen, Ewald sums of magnetic dipoles: 2 s on 4 vCPUs (AMD EPYC).", "Together these used 73 vCPU-minutes."]}}